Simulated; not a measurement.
{"formula": "Ta2Pd3", "space_group": "I4/mmm", "property": "relaxed structure and formation energy", "method": {"name": "r²SCAN", "program": "dft", "known_error": "On alloys and other crystals with few anions or none in our tests, it missed measured formation enthalpies by 0.05 eV per atom and volumes by 1.5% on average. Its competing phases and elements may have used any of our builds. Put on one zero, their energies agreed within 0.13 meV per atom in nine of ten, but about one magnetic run in fifty ended in another state."}, "notes": ["A learned potential took the relaxation's first steps, and DFT finished it. No distortion of lower symmetry was looked for, except any that an order of spins or orbitals brings, so the crystal may be unstable against one.", "The values with spin–orbit coupling rest on a further run, with no atom moved. All the others leave it out.", "The hull is built from a list of measured and predicted phases of these elements, in the same method. Most of those were relaxed by a learned potential and then loosely by DFT, which in a few left the potential's cell as it was.", "In our tests the cohesive energies of 22 transition metals missed by 0.4 eV per atom on average, and a compound carries its elements' errors in proportion.", "The states at the Fermi level are averaged over about 0.1 eV.", "A label such as Pd1 counts that element's sites, in the structure's order.", "The formation energy is relative to bcc Ta and fcc Pd (ferromagnetic in r²SCAN, unlike the real metal; the moments lower that metal by about 10 meV per Pd atom).", "Our list of phases has no other structure of this formula, so none was compared."], "structure": {"cell": {"a": 2.824, "c": 19.886}, "sites": [["Ta", "4e", 0, 0, 0.3981], ["Pd", "2a", 0, 0, 0], ["Pd", "4e", 0, 0, 0.1987]], "relaxed_in": "r²SCAN", "before_relaxation": {"source": "a calculated one from the Alexandria database", "space_group": "I4/mmm", "cell": {"a": 2.849, "c": 20.004}, "sites": [["Ta", "4e", 0, 0, 0.3978], ["Pd", "2a", 0, 0, 0], ["Pd", "4e", 0, 0, 0.1983]]}}, "values": {"formation_energy_eV_per_atom": -0.313, "energy_above_hull_meV_per_atom": 110, "cohesive_energy_eV_per_atom": 5.96, "band_gap_eV": 0.0, "states_at_fermi_level_per_eV_per_atom": 0.59, "unenhanced_sommerfeld_coefficient_mJ_per_K2_per_mol_of_atoms": 1.4, "density_g_per_cm3": 14.26, "volume_Å3_per_atom": 15.86, "magnetic_order": "none", "formation_energy_with_spin_orbit_eV_per_atom": -0.31, "band_gap_with_spin_orbit_eV": 0.0, "states_at_fermi_level_with_spin_orbit_per_eV_per_atom": 0.6, "dimensions_of_bonding": 3, "is_polar": false, "nearest_neighbours_Å": {"Ta–Pd": 2.77, "Pd–Pd": 2.82}, "neighbours": {"Ta": "8 Pd (4 at 2.77 and 4 at 2.85 Å) and 4 Ta at 2.82 Å [cuboctahedron]", "Pd1": "4 Pd at 2.82 Å and 8 Ta at 2.85 Å [cuboctahedron]", "Pd2": "4 Ta at 2.77 Å and 8 Pd (4 at 2.82 and 4 at 2.86 Å) [cuboctahedron]"}, "lowest_mixture_of_other_formulas": [{"formula": "TaPd2", "space_group": "Immm", "share_of_atoms": 0.6, "formation_energy_eV_per_atom": -0.456, "structure_is_from": "the Materials Project"}, {"formula": "TaPd", "space_group": "P4/nmm", "share_of_atoms": 0.4, "formation_energy_eV_per_atom": -0.374, "structure_is_from": "the Materials Project"}], "energy_above_that_mixture_meV_per_atom": 110}, "notes_on_the_results": {"notes": ["No lower state came from starting with parallel or opposed spins."]}, "run_times": {"relaxation_and_ground_state": ["The learned potential PET-MAD, first guess at the structure, which DFT may not use (5 atoms): 15 s on 4 vCPUs (AMD EPYC).", "r²SCAN single point, 12 runs: from 4 s (5 atoms, 400 k-points, spin-polarised, light settings) to 32 s (10 atoms, 196 k-points, spin-polarised, light settings) on 4 vCPUs, summing to 2.5 min.", "r²SCAN relaxation, 2 runs (5 atoms): 9 s (484 k-points, 5 steps) and 10 s (1,323 k-points, 4 steps) on 4 vCPUs.", "r²SCAN single point with band energies (5 atoms, 675 k-points, bands at 245 k-points): 13 s on 4 vCPUs (Intel Xeon 6975P-C).", "r²SCAN single point with density of states (5 atoms, 200 k-points, 1,600-point k-mesh for the density of states): 8 s on 4 vCPUs (Intel Xeon 6975P-C).", "r²SCAN+SOC single point with density of states (5 atoms, 200 k-points, 1,600-point k-mesh for the density of states): 22 s on 4 vCPUs (Intel Xeon 6975P-C).", "Together these used 15 vCPU-minutes."]}}